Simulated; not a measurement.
{"formula": "RbPd2Se3", "space_group": "R-3m", "property": "orbital make-up of the electronic states", "method": {"name": "r²SCAN+rVV10, with Löwdin's projections of the states", "program": "our DFT code", "known_error": "In our tests on 61 crystals, our DFT code and VASP agreed within 0.05 eV on a centre and 1 point on a share nine times in ten, but another choice of orbitals often changes a share by 10 to 60% of itself, and typically moves a centre by 0.1 eV, or by 0.3 for an early metal's d and 0.7 for a metal's p."}, "notes": ["Our DFT code projects the states on free atoms' orbitals, made orthogonal by Löwdin's method, and our own script averages over energy, so counts and shares are approximate.", "A shell's centre is the mean energy of the middle 80% of its filled states, over all its element's atoms, and its marks are the means around their 10% and 90% points. Its count includes its share of the bonds, so a formally empty shell has one too.", "Energies are from the valence-band top, and states are counted down to −12 eV, or −17 for Rb 4p and Se 4p. A shell may have gaps between its marks, so its centre is a mean and needn't be a level. Weight in a distant band can pull a mark far out, and the centre too.", "The shares of the highest filled and the lowest empty state are means over any states that are degenerate with them. Those within 0.3 eV can differ, since a flatter band nearby can outweigh that state.", "The rest of the states lies in shells that aren't named, such as most elements' outer s, or in no orbital, as between the atoms. Most metals' empty p shells aren't projected on, so their neighbours' counts and shares take in part of that weight.", "These states are calculated without spin–orbit coupling, which would split Rb 4p and Se 4p."], "caution": "The crystal's structure or ground state is in some doubt; see the notes after the results.", "values": {"filled_shells": {"Rb 4p": {"electrons_per_atom": 6.0, "centre_eV": -10.93, "lower_mark_eV": -11.0, "upper_mark_eV": -10.9}, "Pd 4d": {"electrons_per_atom": 8.9, "centre_eV": -2.55, "lower_mark_eV": -4.6, "upper_mark_eV": -0.8}, "Se 4p": {"electrons_per_atom": 4.5, "centre_eV": -2.53, "lower_mark_eV": -4.8, "upper_mark_eV": -0.3}}, "shares_within_0.3_eV_of_the_valence_band_top_percent": {"Se 4p": 76, "Pd 4d": 22, "the rest": 3}, "shares_within_0.3_eV_of_the_conduction_band_bottom_percent": {"Se 4p": 62, "Pd 4d": 31, "the rest": 7}, "shares_of_the_highest_filled_state_percent": {"Se 4p": 76, "Pd 4d": 22, "the rest": 2}, "shares_of_the_lowest_empty_state_percent": {"Se 4p": 58, "Pd 4d": 34, "the rest": 8}}, "structure": {"cell": {"a": 7.301, "c": 20.203}, "sites": [["Rb", "6c", 0, 0, 0.2001], ["Pd", "3a", 0, 0, 0], ["Pd", "9e", 0.5, 0, 0], ["Se", "18h", 0.1628, 0.8372, 0.6024]], "relaxed_in": "r²SCAN+rVV10", "starting_structure": "a calculated one from the Open Quantum Materials Database"}, "ground_state": {"method": "r²SCAN+rVV10", "program": "our DFT code", "energy_above_hull_meV_per_atom": 0, "magnetic_order": "none"}, "notes_on_the_results": {"notes": ["The highest energy at which Rb 4p holds most of the states is −10.87 eV, and the next band begins 5.25 eV above that.", "The remaining notes are on the crystal's structure and ground state.", "At its size, the gap in r²SCAN+rVV10 is typically 20 to 40% too narrow, by our tests, and can be under half the real one."]}, "run_times": {"this_property": ["Our DFT code, r²SCAN+rVV10 single point with density of states (12 atoms, 4×4×4 k-mesh, 9×9×9 k-mesh for the density of states): 23 s on 16 vCPUs (Intel Xeon)."]}}